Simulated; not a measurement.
{"formula": "YAsP4", "space_group": "P2_1/m", "property": "elastic stiffness", "method": {"name": "r²SCAN, from the stresses under strains of about 1% with the atoms relaxed, at 0 K", "program": "dft", "known_error": "In our tests of r²SCAN on semiconductors and insulators without moments, the bulk modulus was typically 6% from the measured one (167 crystals), and the shear modulus 4%, mostly too high (57)."}, "notes": ["The constants are the independent ones, in Voigt's notation, with x along a and y in the plane of a and b.", "The first three moduli are a polycrystal's, as Hill's means of Reuss's and Voigt's bounds, and they give the sound speeds and the Debye temperature. The hydrostatic bulk modulus is a single crystal's, in the limit of zero pressure. The minimum conductivity is Cahill's estimate of what vibrations alone would carry in the same solid fully disordered, at high temperature, and isn't the crystal's.", "An elastically stable crystal can still have unstable vibrations."], "caution": "The crystal's structure or ground state is in some doubt; see the notes after the results.", "values": {"bulk_modulus_GPa": 69.5, "shear_modulus_GPa": 44.4, "young_modulus_GPa": 110, "poisson_ratio": 0.24, "elastically_stable": true, "elastic_constants_GPa": {"C11": 114, "C12": 38.0, "C13": 35.3, "C22": 158, "C23": 39.0, "C33": 145, "C44": 41.1, "C55": 43.2, "C66": 41.4, "C15": -14.6, "C25": 2.9, "C35": -12.6, "C46": -4.6}, "density_g_per_cm3": 3.77, "hydrostatic_bulk_modulus_GPa": 67.7, "bulk_modulus_bounds_GPa": [67.7, 71.2], "shear_modulus_bounds_GPa": [43.3, 45.4], "universal_anisotropy_index": 0.29, "bulk_over_shear_modulus": 1.57, "young_moduli_along_x_y_z_GPa": [95.6, 137, 127], "linear_compressibilities_along_x_y_z_per_TPa": [6.61, 3.55, 4.61], "longitudinal_sound_speed_km_per_s": 5.84, "transverse_sound_speed_km_per_s": 3.43, "mean_sound_speed_km_per_s": 3.8, "debye_temperature_K": 410, "minimum_lattice_thermal_conductivity_W_per_m_K": 0.93}, "structure": {"cell": {"a": 5.004, "b": 9.553, "c": 5.418, "beta": 101.84}, "sites": [["Y", "2e", 0.014, 0.25, 0.1562], ["As", "2e", 0.7368, 0.25, 0.6109], ["P", "4f", 0.2887, 0.0255, 0.9042], ["P", "4f", 0.3827, 0.0886, 0.5481]], "relaxed_in": "r²SCAN", "starting_structure": "a calculated one, made by putting other elements into a structure from the Materials Project or the Crystallography Open Database and relaxing it with the learned potential PET-OMat"}, "ground_state": {"method": "r²SCAN", "program": "dft", "energy_above_hull_meV_per_atom": 15, "magnetic_order": "none"}, "notes_on_the_results": {"notes": ["The remaining notes are on the crystal's structure and ground state.", "In r²SCAN, a gap as narrow as this crystal's is often half the real one, or less."]}, "run_times": {"this_property": ["r²SCAN relaxation in a fixed cell for the elastic constants, 9 runs (12 atoms, 216 k-points): from 11 s (1 step) to 40 s (6 steps) on 16 vCPUs (AMD EPYC), summing to 4.1 min."]}}